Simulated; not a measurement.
{"formula": "La2TiVS6", "space_group": "P2_1/c", "property": "electric field gradients and quadrupole couplings", "method": {"name": "r²SCAN", "program": "dft", "known_error": "In our tests on 74 crystals, none a known magnet or with a U, 83 quadrupole couplings lay typically 10% from the measured ones, but small ones can be far off, and in four salts with nearly degenerate d orbitals Fe's Mössbauer splittings were mostly 1.6 to 3 times too large."}, "notes": ["The gradients are for atoms at rest. Vzz is the tensor's principal value of largest size. A coupling is the size of eQVzz/h, for the isotope's tabulated quadrupole moment Q (Stone, IAEA, INDC(NDS)-0833, 2021). A site's number counts its element's sites in the structure's order.", "The gradients are those of the magnetic state, whose order, uneven filling of the orbitals or slight distortion can give a site a gradient or an asymmetry that the structure's symmetry forbids. Where it makes a site's atoms differ, the largest is given. An NQR line leaves out the hyperfine field of that order, which would split it.", "The remaining notes are on the crystal's structure and ground state.", "r²SCAN can choose the wrong magnetic order, or give one to a crystal that really has none."], "caution": "Some of these results are doubtful; see the notes after them.", "structure": {"cell": {"a": 6.416, "b": 7.034, "c": 11.297, "beta": 124.05}, "sites": [["La", "4e", 0.2847, 0.0948, 0.7507], ["Ti", "2a", 0, 0, 0], ["V", "2d", 0.5, 0, 0.5], ["S", "4e", 0.1471, 0.0169, 0.2482], ["S", "4e", 0.2302, 0.6957, 0.0494], ["S", "4e", 0.3631, 0.1885, 0.0488]], "relaxed_in": "r²SCAN", "starting_structure": "a calculated one from the Alexandria database"}, "values": {"sites": {"La": {"Vzz_1e21_V_per_m2": -6.51, "asymmetry": 0.44, "isotope": "139La", "quadrupole_coupling_size_MHz": 32.4, "highest_NQR_line_MHz": 6.8}, "Ti": {"Vzz_1e21_V_per_m2": 2.05, "asymmetry": 0.85, "isotope": "49Ti", "quadrupole_coupling_size_MHz": 12.3, "highest_NQR_line_MHz": 2.42}, "V": {"Vzz_1e21_V_per_m2": 1.33, "asymmetry": 0.65, "Vzz_axis": "towards a neighbouring S", "isotope": "51V", "quadrupole_coupling_size_MHz": 1.67, "highest_NQR_line_MHz": 0.343}, "S1": {"Vzz_1e21_V_per_m2": 2.37, "asymmetry": 0.68, "isotope": "33S", "quadrupole_coupling_size_MHz": 3.98, "highest_NQR_line_MHz": 2.14}, "S2": {"Vzz_1e21_V_per_m2": -3.73, "asymmetry": 0.89, "isotope": "33S", "quadrupole_coupling_size_MHz": 6.25, "highest_NQR_line_MHz": 3.52}, "S3": {"Vzz_1e21_V_per_m2": 3.29, "asymmetry": 0.94, "isotope": "33S", "quadrupole_coupling_size_MHz": 5.52, "highest_NQR_line_MHz": 3.14}}}, "ground_state": {"method": "r²SCAN", "program": "dft", "energy_above_hull_meV_per_atom": 0, "magnetic_order": "antiferromagnetic"}, "notes_on_the_results": {"notes": ["By Löwdin's projections, V's d orbitals hold 3.73 electrons, and dxy + dx²−y² − (dxz + dyz)/2 − dz² is +0.02, with z along the axis of Vzz. These counts move charge from anions to cations, so they compare only between sites with like neighbours, and to about 0.03 electron. A positive imbalance makes Vzz more positive, but uneven p orbitals, which aren't counted, often outweigh it.", "Where the asymmetry is near 1, Vzz's sign and axis say little.", "The remaining notes are on the crystal's structure and ground state.", "Without a U, the gap in r²SCAN of a compound with moments on an open d shell can be several times too narrow."]}, "run_times": {"this_property": ["r²SCAN single point with electric field gradients (20 atoms, 96 k-points, spin-polarised): 71 s on 16 vCPUs (AMD EPYC).", "r²SCAN single point (20 atoms, 96 k-points, spin-polarised): 65 s on 16 vCPUs (AMD EPYC).", "Together these used 36 vCPU-minutes."]}}